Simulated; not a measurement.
{"formula": "K2SeO4", "space_group": "Pnma", "property": "thermal expansion", "method": {"name": "harmonic phonons by finite displacements in r²SCAN", "program": "Our DFT code for the forces and phonopy 4.13 for the interpolation, with our own scripts for the force constants and sums", "known_error": "In our tests of r²SCAN, 11 of 136 crystals with a measured structure had an imaginary mode, and in 7 crystals whose lowest mode was at 20i to 73i cm⁻¹, VASP's lay within 9 cm⁻¹ of it."}, "notes": ["Wavevectors q are in the reciprocal axes of the conventional cell.", "The remaining notes are on the crystal's structure and ground state.", "The gap in r²SCAN is typically 20 to 30% too narrow, by our tests."], "caution": "Some of these results are doubtful; see the notes after them.", "values": {"mean_linear_expansion_at_300_K_1e-6_per_K": null}, "structure": {"cell": {"a": 7.628, "b": 5.954, "c": 10.422}, "sites": [["K", "4c", 0.0043, 0.25, 0.2055], ["K", "4c", 0.3353, 0.25, 0.9183], ["Se", "4c", 0.2774, 0.25, 0.5795], ["O", "4c", 0.192, 0.25, 0.4336], ["O", "4c", 0.4922, 0.25, 0.5738], ["O", "8d", 0.2068, 0.024, 0.655]], "relaxed_in": "r²SCAN", "starting_structure": "a measured one from the Crystallography Open Database"}, "ground_state": {"method": "r²SCAN", "program": "our DFT code", "energy_above_hull_meV_per_atom": 0, "magnetic_order": "none"}, "notes_on_the_results": {"notes": ["No expansion was calculated, since the quasi-harmonic approximation needs every phonon to be real.", "There are imaginary modes at 3 of the 8 wavevectors that were calculated. The lowest calculated mode is 22i cm⁻¹ at q = (1/2, 0, 0). It has 74% of its kinetic energy on O and 21% on K. O moves furthest. So the crystal would probably distort at 0 K, unless zero-point motion prevents it. Heat can make such a structure stable, which harmonic phonons can't show."]}, "run_times": {"this_property": ["Our DFT code, r²SCAN single point (28 atoms, 32 k-points): 22 s on 4 vCPUs (AMD EPYC).", "Our DFT code, r²SCAN single point, 109 runs: from 10 s (28 atoms, 32 k-points) to 34 s (56 atoms, 16 k-points) on 16 vCPUs, summing to 34 min.", "Our DFT code, r²SCAN DFPT permittivity and Born charges with their ground state (28 atoms, 24 k-points, further k-points of its own for the field's response): 22 s on 16 vCPUs (AMD EPYC).", "phonopy, phonon spectrum and thermal properties from given force constants (28 atoms): 6 s on 4 vCPUs (AMD EPYC).", "phonopy, phonon density of states from given force constants (28 atoms): 3 s on 4 vCPUs (AMD EPYC).", "Together these used 9.1 vCPU-hours."]}}